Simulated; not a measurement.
{"formula": "YCo2ZnGe2", "space_group": "P-3m1", "property": "electric field gradients and quadrupole couplings", "method": {"name": "r²SCAN", "program": "dft", "known_error": "In our tests on 74 crystals, none a known magnet or with a U, 83 quadrupole couplings lay typically 10% from the measured ones, but small ones can be far off, and in four salts with nearly degenerate d orbitals Fe's Mössbauer splittings were mostly 1.6 to 3 times too large."}, "notes": ["The gradients are for atoms at rest. Vzz is the tensor's principal value of largest size. A coupling is the size of eQVzz/h, for the isotope's tabulated quadrupole moment Q (Stone, IAEA, INDC(NDS)-0833, 2021).", "The gradients are those of the magnetic state, whose order, uneven filling of the orbitals or slight distortion can give a site a gradient or an asymmetry that the structure's symmetry forbids. Where it makes a site's atoms differ, the largest is given. An NQR line leaves out the hyperfine field of that order, which would split it.", "The remaining notes are on the crystal's structure and ground state.", "r²SCAN puts the magnetic metals Cr, Fe and Co too low in energy beside many of their compounds, so one that has been made can seem unstable, most of all where that element is among its competing phases."], "caution": "Some of these results are doubtful; see the notes after them.", "values": {"sites": {"Y": {"Vzz_1e21_V_per_m2": 0.37, "asymmetry": 0.53}, "Co": {"Vzz_1e21_V_per_m2": 2.1, "asymmetry": 0.15, "Vzz_axis": "towards a neighbouring Ge", "isotope": "59Co", "quadrupole_coupling_size_MHz": 21.4, "highest_NQR_line_MHz": 4.57}, "Zn": {"Vzz_1e21_V_per_m2": 5.57, "asymmetry": 0.02, "isotope": "67Zn", "quadrupole_coupling_size_MHz": 16.4, "highest_NQR_line_MHz": 4.93}, "Ge": {"Vzz_1e21_V_per_m2": -1.16, "asymmetry": 0.25, "isotope": "73Ge", "quadrupole_coupling_size_MHz": 5.51, "highest_NQR_line_MHz": 0.913}}}, "structure": {"cell": {"a": 4.022, "c": 6.645}, "sites": [["Y", "1a", 0, 0, 0], ["Co", "2d", "1/3", "2/3", 0.366], ["Zn", "1b", 0, 0, 0.5], ["Ge", "2d", "1/3", "2/3", 0.7268]], "relaxed_in": "r²SCAN", "starting_structure": "a calculated one from the Alexandria database"}, "ground_state": {"method": "r²SCAN", "program": "dft", "energy_above_hull_meV_per_atom": 61, "magnetic_order": "antiferromagnetic"}, "notes_on_the_results": {"notes": ["By Löwdin's projections, Co's d orbitals hold 8.06 electrons, and dxy + dx²−y² − (dxz + dyz)/2 − dz² is +0.09, with z along the axis of Vzz. These counts move charge from anions to cations, so they compare only between sites with like neighbours, and to about 0.03 electron. A positive imbalance makes Vzz more positive, but uneven p orbitals, which aren't counted, often outweigh it.", "At Y, Zn and Ge, a coarser mesh of k-points may change the gradient by up to a quarter, or by 0.04 × 10²¹ V/m² where it is small.", "The remaining notes are on the crystal's structure and ground state.", "DFT often gives a metal weak moments that the real one lacks, so this one's may not be real.", "In its magnetic order, a distortion strains the crystal by up to 0.2%, which is averaged out in the structure that is given."]}, "run_times": {"this_property": ["r²SCAN single point with electric field gradients, 2 runs (12 atoms, spin-polarised): 39 s (480 k-points) and 64 s (1,024 k-points) on 16 vCPUs (AMD EPYC).", "r²SCAN single point (12 atoms, 576 k-points, spin-polarised): 50 s on 16 vCPUs (AMD EPYC).", "Together these used 41 vCPU-minutes."]}}